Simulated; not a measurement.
{"formula": "Y2Ti2O7", "space_group": "Fd-3m", "property": "the electronic and static permittivities, Born charges and optical vibrations at Γ", "method": {"name": "the dielectric response, starting from the crystal as relaxed in PBE0", "program": "our DFT code", "run_in": "PBE0", "by_quantity": ["birefringence: PBE0, of the electrons alone, at long wavelengths; in size", "refractive index: PBE0, of the electrons alone, at long wavelengths"], "in_general": "Perturbation theory gives the electronic permittivity and, except in most magnets, the Born charges. Where it can't take the ground state's functional, another stands in. Harmonic vibrations give the ions' part. Against measurements, r²SCAN's electronic permittivity was typically 5% off (HSE06's 2%), at worst 31% high or 66% low, and the top frequency 3%. Across 120 crystals, r²SCAN's static permittivity was typically 4% off below 20, and 21% above. Our DFT code gives the electrons' response and force constants. A repeat uses VASP. Our own scripts take slopes where runs give only forces or Berry phases, impose symmetry and sum rules, find the modes, and apply Gonze and Lee's formulas.", "caveats": ["Our DFT code calculated the response to a field and the vibrations at Γ by perturbation theory in PBE0, for the relaxed crystal. The force constants come from a coarser k-mesh than usual, and are corrected by the change that r²SCAN shows between the two. The field's k-mesh was a little too coarse. So the response is corrected by two thirds of the change that r²SCAN shows from that mesh to a converged one, since HSE06's electronic permittivity changed by about that share in our tests."]}, "structure": {"origin_choice": 2, "cell": {"a": 10.065}, "sites": [["Y", "16c", 0, 0, 0], ["Ti", "16d", 0.5, 0.5, 0.5], ["O", "8a", 0.125, 0.125, 0.125], ["O", "48f", 0.4208, 0.125, 0.125]], "relaxed_in": "PBE0", "starting_structure": "a measured one from the Crystallography Open Database"}, "values": {"electronic_permittivity": 4.85, "static_permittivity": 137.7, "refractive_index": 2.202, "birefringence": 0, "lowest_optical_vibration_at_Γ_in_cm⁻¹": 34, "highest_vibration_at_Γ_without_the_longitudinal_shift_in_cm⁻¹": 803, "highest_vibration_at_Γ_with_the_longitudinal_shift_in_cm⁻¹": 803}, "notes_on_the_results": {"notes": ["Our DFT code calculated the response to a field and the vibrations at Γ by perturbation theory in PBE0, for the relaxed crystal. The force constants come from a coarser k-mesh than usual, and are corrected by the change that r²SCAN shows between the two. The field's k-mesh was a little too coarse. So the response is corrected by two thirds of the change that r²SCAN shows from that mesh to a converged one, since HSE06's electronic permittivity changed by about that share in our tests. Uncorrected, its mean is 4.71.", "Electronic permittivity ε∞, with the ions held: 4.85. Well below the gap and above the vibrations, the mean gives a refractive index of 2.202.", "Born charges in e, as means over directions: Y +3.88, Ti +6.25, O1 −2.63, O2 −2.94 (principal values −4.64, −2.37 and −1.81).", "Static permittivity, with the ions free and the cell held: 138. Of the 133 that the ions add to the mean, 61.1 comes from the vibration at 128 cm⁻¹ (kinetic energy 55% Y and 42% O) and 58.1 from that at 77 cm⁻¹ (76% Ti and 22% Y). The polar vibrations' mean frequency, weighted by what each adds and taken over inverse squares, is 98 cm⁻¹.", "Optical vibrations at Γ, without the longitudinal shift, run from 34 to 803 cm⁻¹, and number 63. The lowest one's kinetic energy is 84% Y and 16% Ti, and the highest one's 100% O. With the field that a long polar wave brings, the polar vibrations reach 749 cm⁻¹ at most, so the highest frequency is still the 803 of one that isn't polar."]}, "run_times": {"this_calculation": ["Our DFT code, PBE0 DFPT Γ-point phonons with their ground state (22 atoms, 16 k-points): 6.8 min on 16 vCPUs (Intel Xeon).", "Our DFT code, r²SCAN DFPT Γ-point phonons with their ground state, 2 runs (22 atoms): 85 s (16 k-points) and 3.5 min (4×4×4 k-mesh) on 16 vCPUs (AMD EPYC).", "Our DFT code, PBE0 single point (22 atoms, 2×2×2 k-mesh): 19 s on 16 vCPUs (AMD EPYC).", "Our DFT code, PBE0 DFPT permittivity and Born charges with their ground state (22 atoms, 2×2×2 k-mesh): 41 s on 16 vCPUs (AMD EPYC).", "Our DFT code, r²SCAN DFPT permittivity and Born charges with their ground state (22 atoms, 2×2×2 k-mesh): 23 s on 4 vCPUs (AMD EPYC).", "Our DFT code, r²SCAN DFPT permittivity and Born charges with their ground state (22 atoms, 4×4×4 k-mesh, 6×6×6 k-mesh for the field's response in a reduced basis): 1.9 min on 16 vCPUs (AMD EPYC).", "Together these used 3.9 vCPU-hours."]}}